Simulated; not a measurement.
{"formula": "LiNbF6", "space_group": "R-3", "property": "elastic stiffness", "method": {"name": "r²SCAN, from the stresses under strains of about 1% with the atoms relaxed, at 0 K", "program": "dft", "known_error": "In our tests of r²SCAN on semiconductors and insulators without moments, the bulk modulus was typically 6% from the measured one (167 crystals), and the shear modulus 4%, mostly too high (57)."}, "notes": ["The constants are the independent ones, in Voigt's notation, with x along a and y in the plane of a and b.", "The first three moduli are a polycrystal's, as Hill's means of Reuss's and Voigt's bounds, and they give the sound speeds and the Debye temperature. The hydrostatic bulk modulus is a single crystal's, in the limit of zero pressure. The minimum conductivity is Cahill's estimate of what vibrations alone would carry in the same solid fully disordered, at high temperature, and isn't the crystal's.", "An elastically stable crystal can still have unstable vibrations.", "The remaining notes are on the crystal's structure and ground state.", "The gap of a halide in r²SCAN is typically 25 to 35% too narrow, by our tests."], "caution": "Some of these results are doubtful; see the notes after them.", "structure": {"cell": {"a": 5.203, "c": 13.611}, "sites": [["Li", "3a", 0, 0, 0], ["Nb", "3b", 0, 0, 0.5], ["F", "18f", 0.0091, 0.4027, 0.2475]], "relaxed_in": "r²SCAN", "starting_structure": "a calculated one from the Materials Project"}, "values": {"bulk_modulus_GPa": 12.4, "shear_modulus_GPa": 18.6, "young_modulus_GPa": 37.2, "poisson_ratio": 0.0, "elastically_stable": true, "elastic_constants_GPa": {"C11": 30.8, "C12": -11.8, "C13": 10.4, "C33": 57.4, "C44": 23.1, "C14": -6.9, "C15": 0.1}, "density_g_per_cm3": 3.34, "hydrostatic_bulk_modulus_GPa": 9.5, "bulk_modulus_bounds_GPa": [9.5, 15.2], "shear_modulus_bounds_GPa": [16.5, 20.8], "universal_anisotropy_index": 1.9, "bulk_over_shear_modulus": 0.66, "young_moduli_along_x_y_z_GPa": [21.8, 21.8, 46.0], "linear_compressibilities_along_x_y_z_per_TPa": [53.8, 53.8, -2.06], "longitudinal_sound_speed_km_per_s": 3.34, "transverse_sound_speed_km_per_s": 2.36, "mean_sound_speed_km_per_s": 2.56, "debye_temperature_K": 322, "minimum_lattice_thermal_conductivity_W_per_m_K": 0.8}, "ground_state": {"method": "r²SCAN", "program": "dft", "energy_above_hull_meV_per_atom": 0, "magnetic_order": "none"}, "notes_on_the_results": {"notes": ["The crystal is so anisotropic that its polycrystal's bulk modulus, and what follows from that, is only a rough guide."]}, "run_times": {"this_property": ["r²SCAN relaxation in a fixed cell for the elastic constants, 4 runs (8 atoms, 6×6×6 k-mesh): from 8 s to 13 s (both of those: 4 steps) on 16 vCPUs, summing to 46 s.", "r²SCAN relaxation in a fixed cell for the elastic constants (8 atoms, 6×6×6 k-mesh, 1 step): 8 s on 4 vCPUs (AMD EPYC).", "Together these used 13 vCPU-minutes."]}}